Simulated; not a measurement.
{"material": "amorphous GeO₂", "defect": "Ti in place of Ge", "method": "These results are calculated by density functional theory, in the hybrid HSE06 unless a key names another functional. The film is modelled by 6 periodic cells, with no surface, which were chosen from 11 for a low energy and a wide gap. First the learned potential PET-MAD-S 1.6 quenched them from the melt at about 60 K/ps, with springs to keep hot anions from pairing. r²SCAN then aged each by keeping whichever of over 100 local disturbances lowered it, and r²SCAN+rVV10 relaxed it to zero stress. Plain r²SCAN then relaxed its atoms once more. Each site is a random Ge atom of a cell. The film only relaxes about the defect, and isn't melted or annealed with it, so an impurity that was there during growth may be bonded otherwise. Our plane-wave PAW DFT code relaxed each charge at fixed volume and spin, first in r²SCAN (500 eV) from distorted starts and from the neighbouring charges' structures, and then in HSE06 (450 eV) from the best of those, at the k-point (¼, ¼, ¼), with Γ too for the band edges. Spin–orbit coupling and zero-point motion are left out. Charged cells have Kumagai and Oba's correction, and vertical levels that of Gake et al., both in our own code, with the film's dielectric constants from perturbation theory in r²SCAN, at Γ in one to three of its cells.", "known_error": "In our tests, mostly on vacancies, H and main-group guests in oxides and nitrides, a site's thermodynamic level in HSE06 moved by 0.05 eV in VASP at the same structures (root mean square), by 0.2 in a cell four times as large, and by 0.2 with 60% more starts, which moved a mean of six sites by 0.1. Most hardly moved, and a few by 1 eV or more. Those starts moved HSE06's vertical levels by 0.4 eV, and formation energies in both HSE06 and r²SCAN by 0.2, apart from two sites in Si₃N₄. Where we compared them, HSE06's gaps of such cells lay from about 1.5 eV under measured ones (SiO₂ and AlN) to about 1 over (Nb₂O₅), so whether a level near an edge is in a real film's gap isn't settled.", "check_against_measurements": "In HSE06, eleven vertical levels in amorphous oxides were 0.9 eV from measured absorption, photoemission and detrapping energies (root mean square), which misses our bar of 0.6, though an absorption also has the attraction that these leave out. The error in a change was 1.2 eV, against 2.1 for predicting none. HSE06's thermodynamic levels in two silicate glasses failed against redox potentials in melts: under 80% of pairs were in order, and changes were worse than predicting none. A melt compensates each charge and these cells don't, and the errors follow the defect's charge, by about 1 eV for each unit.", "definitions": "A level is the Fermi level at which two relaxed charges are equal in energy, whatever barrier lies between them. A vertical level keeps the atoms of its first charge, and has no attraction between electron and hole. Each method's edges are its own highest filled and lowest empty levels of the same cell with nothing added. They can be tail states, and they and the film's own traps can lie on the miscoordinated atoms that a fast quench leaves. U is the level at which a charge gains an electron less that at which it loses one. It is given only at sites where every carrier is on or beside the defect, and the spin on the Ti changes in both steps with no bond between anions made or broken, so its mean needn't be the difference of the mean levels. A carrier counts as spread if under about half of it lies in a sphere of 15 atoms' volume. So small a cell can't hold a shallow, hydrogen-like state. A state with no unpaired electron is spin-restricted. Each method has its own state of each charge, which is the lowest that it found, except that one with a spread carrier has to be 0.7 eV lower to count, and one with a carrier trapped elsewhere 0.5 eV. Charges that weren't tried can be lower, as the film itself can trap further carriers. A bond is any contact within 0.45 Å of the covalent radii's sum that no third atom bridges at over 80°. Formation energies have the Fermi level at the method's own valence edge, and exchange atoms with ω-Ti and Ge. They leave out what the glass itself gained, where undoing the defect shows a gain. If the Ti held all the change, its formal valence would be the charge plus 4. An atom's spin or share is that in its Voronoi cell.", "charges_tried": ["+1", "0", "−1", "−2"], "site": "5 of 6", "place_angstrom": [5.08, 2.06, 2.57], "bonds_of_the_Ge_that_was_there_in_r2scan": "O at 1.74, O at 1.75, O at 1.75, O at 1.77 Å", "the_host_cells_atoms_by_number_of_bonds_in_r2scan": {"Ge": {"4": 36}, "O": {"2": 72}}, "structure_before_relaxing_made_from_the_r2scan_host": {"lattice_angstrom": [[12.326, -0.205, -0.277], [-0.206, 11.805, -0.128], [-0.279, -0.127, 11.4]], "positions_angstrom": {"Ge1": [4.34, 6.1, 3.84], "Ge2": [3.3, 0.14, 9.24], "Ge3": [2.19, 4.35, 8.9], "Ge4": [4.16, 5.97, 7.0], "Ge5": [8.89, 7.92, 3.61], "Ge6": [11.45, 9.47, 8.55], "Ge7": [5.05, 1.23, 6.77], "Ge8": [4.36, 2.43, 10.8], "Ge9": [7.1, 5.72, 4.65], "Ge10": [1.97, 9.57, 7.82], "Ge11": [6.59, 3.94, 7.17], "Ge12": [1.63, 4.59, 3.51], "Ge13": [11.07, 9.94, 3.8], "Ge14": [8.91, 7.89, 9.43], "Ge15": [0.25, 2.47, 1.56], "Ge16": [8.96, 4.91, 8.85], "Ge17": [4.72, 11.15, 3.91], "Ge18": [4.97, 8.71, 7.75], "Ge19": [1.49, 6.27, 11.2], "Ge20": [6.52, 8.93, 5.05], "Ge21": [4.21, 7.78, 1.2], "Ge22": [-0.07, 11.8, -0.16], "Ge23": [9.91, 2.14, 8.42], "Ge24": [1.78, 11.07, 4.94], "Ge25": [0.57, 1.84, 8.25], "Ge26": [-0.16, 6.57, 2.27], "Ge27": [1.33, 9.04, 0.97], "Ge28": [6.85, 10.15, 9.62], "Ge29": [10.08, 4.5, 0.68], "Ge30": [7.22, 1.48, 10.13], "Ge31": [10.77, -0.15, 6.56], "Ge32": [2.85, 2.35, 4.96], "Ge33": [10.52, 0.23, 1.87], "Ge34": [8.05, 2.21, 1.78], "Ge35": [7.4, 8.48, 0.58], "O36": [3.23, 10.33, 4.32], "O37": [3.37, 3.57, 9.93], "O38": [3.03, 5.42, 2.92], "O39": [0.95, 1.52, 0.26], "O40": [9.11, 6.57, 8.31], "O41": [0.83, 5.72, 1.1], "O42": [0.9, 7.92, 10.92], "O43": [11.26, 3.22, 0.68], "O44": [4.82, 0.31, 2.57], "O45": [10.51, 10.1, 7.22], "O46": [8.13, 7.38, 10.91], "O47": [8.25, 8.95, 4.89], "O48": [11.92, 1.11, 2.44], "O49": [7.26, 4.5, 8.68], "O50": [7.61, 4.64, 5.91], "O51": [4.96, 4.43, 6.87], "O52": [0.27, 5.69, 3.72], "O53": [1.84, 3.76, 5.03], "O54": [7.19, -0.01, 9.24], "O55": [3.48, 6.52, 0.2], "O56": [4.59, 0.12, 8.04], "O57": [5.86, 2.55, 9.88], "O58": [3.05, 9.11, 1.33], "O59": [0.45, 8.76, 8.11], "O60": [2.81, 5.73, 8.04], "O61": [5.49, 0.42, 5.3], "O62": [8.57, 6.21, 3.86], "O63": [5.26, 9.51, 9.26], "O64": [1.95, 0.91, 4.52], "O65": [11.51, 1.82, 9.05], "O66": [6.77, 2.4, 2.94], "O67": [8.04, 8.41, 2.18], "O68": [6.19, 7.2, 5.11], "O69": [1.93, 1.17, 9.05], "O70": [0.47, 10.14, 4.3], "O71": [5.85, 9.59, 6.51], "O72": [3.6, 6.4, 5.4], "O73": [4.69, 7.49, 2.85], "O74": [10.52, 8.55, 9.69], "O75": [5.76, 5.04, 3.75], "O76": [10.76, 0.04, 0.12], "O77": [9.85, 3.79, 7.83], "O78": [0.74, 10.65, 0.89], "O79": [4.7, 2.92, 1.1], "O80": [6.48, 2.19, 7.13], "O81": [3.96, 0.72, 10.73], "O82": [5.35, 7.01, 7.78], "O83": [0.32, 8.25, 2.21], "O84": [8.77, 2.19, 9.74], "O85": [7.5, 10.12, -0.07], "O86": [5.73, 8.04, 0.39], "O87": [-0.04, 0.96, 6.87], "O88": [5.91, 9.89, 3.72], "O89": [9.18, 1.11, 2.51], "O90": [10.6, 8.24, 3.83], "O91": [9.54, 0.94, 7.18], "O92": [7.43, 1.29, 0.43], "O93": [7.95, 9.15, 8.67], "O94": [2.52, 10.31, 9.31], "O95": [3.27, 8.54, 7.31], "O96": [9.59, 4.95, 10.46], "O97": [1.19, 3.42, 7.83], "O98": [1.78, 10.89, 6.68], "O99": [1.07, 5.17, 9.96], "O100": [1.54, 3.29, 2.34], "O101": [10.51, 5.95, 1.6], "O102": [3.54, 2.09, 6.54], "O103": [10.4, 10.38, 2.26], "O104": [-0.26, 11.12, 9.6], "O105": [10.32, 11.2, 4.77], "O106": [8.61, 3.82, 1.36], "O107": [4.12, 2.75, 3.84], "Ti108": [5.08, 2.06, 2.57]}}, "gap_in_hse06_ev": 5.19, "gap_in_r2scan_ev": 3.9, "levels": [{"charges": "+1/0", "above_valence_edge_in_hse06_ev": 0.83, "below_conduction_edge_in_hse06_ev": 4.37, "above_valence_edge_in_r2scan_ev": -0.04, "notes_on_hse06": ["Here a carrier lies mainly on the film's atoms beyond the defect's first neighbours at charge +1, in a trap that the film has anyway or that the defect made."]}, {"charges": "0/−1", "above_valence_edge_in_hse06_ev": 5.82, "below_conduction_edge_in_hse06_ev": -0.62, "notes_on_hse06": ["Here it lies above the conduction edge, so charge −1 is at best metastable."]}, {"charges": "−1/−2", "above_valence_edge_in_hse06_ev": 4.99, "below_conduction_edge_in_hse06_ev": 0.2, "notes_on_hse06": ["Here neither charge is the lowest anywhere in the gap."]}, {"charges": "0/−2", "above_valence_edge_in_hse06_ev": 5.41, "below_conduction_edge_in_hse06_ev": -0.21, "above_valence_edge_in_r2scan_ev": 4.43, "notes_on_hse06": ["Here it lies above the conduction edge, so charge −2 is at best metastable."]}], "vertical_levels": [{"from_charge": "−1", "to_charge": "0", "above_valence_edge_in_hse06_ev": 4.6, "below_conduction_edge_in_hse06_ev": 0.59}, {"from_charge": "−2", "to_charge": "−1", "above_valence_edge_in_hse06_ev": 2.27, "below_conduction_edge_in_hse06_ev": 2.93}], "u_by_charge_in_hse06_ev": {"−1": -0.82}, "states_in_hse06": [{"charge": "+1", "unpaired_electrons": 1, "carriers": "some trapped elsewhere in the film", "lowest_of_the_charges_tried_at_fermi_levels": "below 0.83 eV", "formation_energy_in_r2scan_ev": -4.38, "correction_included_in_hse06_ev": 0.31, "bonds_of_the_added_Ti": "O at 1.78, O at 1.79, O at 1.80, O at 2.03, O at 2.25 Å", "atoms_with_most_spin": [{"atom": "O44", "spin": 0.95, "from_the_added_atom_angstrom": 3.3, "bonds": "Ge at 1.77 Å"}], "other_minima": [{"uncorrected_energy_over_this_in_hse06_ev": 0.23, "unpaired_electrons": 1}, {"uncorrected_energy_over_this_in_hse06_ev": 0.67, "unpaired_electrons": 1, "carriers": "on or beside the defect"}], "unpaired_electrons_tried_in_either_method": [1], "starts": {"HSE06": 4, "r²SCAN": 9}, "largest_force_ev_per_angstrom": 0.026, "relaxed_positions_of_atoms_that_moved_over_0.15_angstrom": {"Ge3": [2.1, 4.32, 8.79], "Ge8": [4.38, 2.6, 10.7], "Ge9": [7.21, 5.6, 4.5], "Ge12": [1.79, 4.48, 3.42], "Ge15": [0.24, 2.55, 1.42], "Ge17": [4.76, 11.0, 3.99], "Ge18": [4.94, 8.57, 7.87], "Ge19": [1.62, 6.31, 11.08], "Ge20": [6.5, 8.75, 5.13], "Ge26": [0.09, 6.58, 2.22], "Ge32": [2.82, 2.16, 4.9], "Ge35": [7.5, 8.57, 0.7], "O37": [3.42, 3.63, 9.69], "O38": [3.49, 4.87, 3.07], "O41": [1.25, 5.8, 1.17], "O43": [11.53, 3.47, 0.31], "O44": [5.04, 0.07, 2.59], "O46": [8.28, 7.49, 11.08], "O47": [8.22, 8.65, 5.08], "O48": [11.7, 1.48, 2.39], "O49": [7.21, 4.55, 8.5], "O50": [7.64, 4.48, 5.72], "O51": [5.01, 4.45, 6.53], "O52": [0.61, 5.74, 3.68], "O53": [1.87, 3.61, 4.93], "O55": [3.62, 6.61, -0.03], "O56": [4.62, 0.2, 8.18], "O58": [3.16, 9.19, 1.09], "O60": [2.71, 5.62, 7.83], "O61": [5.53, 0.18, 5.43], "O62": [8.6, 6.19, 3.67], "O63": [5.28, 9.39, 9.36], "O64": [1.84, 0.77, 4.56], "O66": [6.74, 2.66, 2.84], "O67": [8.16, 8.64, 2.29], "O68": [6.11, 7.0, 4.86], "O70": [0.45, 9.98, 4.62], "O71": [5.82, 9.37, 6.59], "O73": [4.25, 7.49, 2.78], "O75": [5.84, 5.03, 3.5], "O79": [4.8, 3.35, 0.92], "O81": [3.9, 0.92, 10.8], "O83": [0.49, 8.28, 2.18], "O86": [5.91, 7.88, 0.62], "O87": [-0.05, 0.82, 6.9], "O88": [5.9, 9.68, 3.81], "O89": [9.01, 0.89, 2.53], "O95": [3.23, 8.47, 7.52], "O96": [9.19, 4.91, 10.59], "O98": [2.0, 10.9, 6.77], "O100": [1.59, 3.27, 2.2], "O101": [10.77, 5.94, 1.52], "O103": [10.72, 10.48, 2.3], "O106": [8.99, 3.68, 1.63], "O107": [4.1, 2.24, 3.69], "Ti108": [5.09, 3.34, 2.67]}}, {"charge": "0", "unpaired_electrons": 0, "lowest_of_the_charges_tried_at_fermi_levels": "above 0.83 eV", "formation_energy_in_r2scan_ev": -4.42, "bonds_of_the_added_Ti": "O at 1.78, O at 1.81, O at 1.82, O at 1.82 Å", "unpaired_electrons_tried_in_either_method": [0], "starts": {"HSE06": 1, "r²SCAN": 9}, "largest_force_ev_per_angstrom": 0.024, "relaxed_positions_of_atoms_that_moved_over_0.15_angstrom": {"O37": [3.4, 3.59, 9.78]}}, {"charge": "−1", "unpaired_electrons": 1, "carriers": "on or beside the defect", "correction_included_in_hse06_ev": 0.28, "bonds_of_the_added_Ti": "O at 1.88, O at 1.90, O at 1.93, O at 1.93 Å", "atoms_with_most_spin": [{"atom": "Ti108", "spin": 0.87}], "other_minima": [{"uncorrected_energy_over_this_in_hse06_ev": 0.14, "unpaired_electrons": 1, "carriers": "some trapped elsewhere in the film"}], "unpaired_electrons_tried_in_either_method": [1], "starts": {"HSE06": 3, "r²SCAN": 10}, "largest_force_ev_per_angstrom": 0.038, "relaxed_positions_of_atoms_that_moved_over_0.15_angstrom": {"Ge8": [4.39, 2.61, 10.73], "O37": [3.46, 3.59, 9.62], "O53": [1.66, 3.74, 5.07], "O60": [2.7, 5.75, 7.9], "O61": [5.43, 0.32, 5.41], "O64": [1.83, 0.9, 4.64], "O66": [6.88, 2.51, 2.95], "O79": [4.79, 3.26, 0.93], "O81": [3.91, 0.91, 10.76], "O107": [3.95, 2.76, 3.93], "Ti108": [5.06, 2.2, 2.52]}}, {"charge": "−2", "unpaired_electrons": 0, "carriers": "on or beside the defect", "formation_energy_in_r2scan_ev": 4.44, "correction_included_in_hse06_ev": 0.93, "bonds_of_the_added_Ti": "O at 1.84, O at 1.84, O at 1.89, O at 1.98, Ge at 2.64 Å", "other_minima": [{"uncorrected_energy_over_this_in_hse06_ev": 0.81, "unpaired_electrons": 2, "carriers": "some away from the defect"}], "unpaired_electrons_tried_in_either_method": [0, 2], "starts": {"HSE06": 2, "r²SCAN": 13}, "largest_force_ev_per_angstrom": 0.024, "relaxed_positions_of_atoms_that_moved_over_0.15_angstrom": {"Ge1": [4.85, 6.12, 3.87], "Ge2": [3.25, 0.25, 9.04], "Ge3": [2.01, 4.47, 8.73], "Ge5": [8.87, 7.82, 3.75], "Ge7": [5.21, 1.18, 6.64], "Ge8": [4.24, 2.59, 10.57], "Ge9": [7.67, 4.87, 4.48], "Ge11": [6.59, 3.92, 7.34], "Ge12": [2.03, 4.69, 3.4], "Ge17": [4.83, 11.11, 3.81], "Ge19": [1.54, 6.38, 11.09], "Ge20": [6.41, 8.75, 5.03], "Ge21": [4.33, 7.66, 1.1], "Ge23": [9.74, 2.02, 8.64], "Ge24": [1.77, 11.16, 4.8], "Ge25": [0.39, 1.91, 8.19], "Ge26": [0.02, 6.55, 2.27], "Ge30": [7.0, 1.44, 10.34], "Ge31": [10.6, -0.14, 6.63], "Ge32": [3.14, 2.29, 4.64], "Ge33": [10.45, 0.4, 1.88], "Ge34": [7.95, 2.64, 2.47], "O36": [3.23, 10.47, 4.17], "O37": [3.2, 3.68, 9.71], "O38": [3.49, 5.4, 2.85], "O41": [1.05, 5.8, 1.07], "O43": [11.41, 3.34, 0.62], "O44": [5.21, 0.09, 2.4], "O47": [8.16, 8.83, 4.99], "O48": [11.84, 1.29, 2.47], "O49": [7.26, 4.48, 8.87], "O50": [7.6, 4.79, 6.22], "O51": [4.93, 4.33, 7.15], "O52": [0.65, 5.75, 3.69], "O53": [2.24, 3.76, 4.86], "O54": [7.09, -0.05, 9.42], "O55": [3.55, 6.56, -0.03], "O57": [5.75, 2.51, 9.67], "O58": [3.14, 8.96, 1.37], "O60": [2.65, 5.74, 7.76], "O61": [5.7, 0.26, 5.26], "O62": [8.81, 6.12, 4.03], "O65": [11.41, 1.7, 9.1], "O66": [8.49, 3.41, 3.99], "O67": [8.06, 8.22, 2.24], "O68": [6.09, 7.07, 4.92], "O69": [1.89, 1.25, 8.67], "O70": [0.37, 10.29, 4.25], "O72": [3.73, 6.18, 5.29], "O73": [5.01, 7.36, 2.64], "O75": [6.08, 4.82, 3.73], "O77": [9.75, 3.66, 8.01], "O78": [0.87, 10.68, 0.99], "O79": [4.66, 3.05, 0.85], "O81": [3.73, 0.9, 10.56], "O84": [8.63, 2.05, 9.99], "O86": [5.82, 7.97, 0.24], "O87": [-0.25, 1.02, 6.83], "O88": [5.87, 9.74, 3.71], "O89": [9.0, 1.18, 2.31], "O91": [9.37, 0.86, 7.37], "O92": [6.74, 1.36, 0.55], "O94": [2.51, 10.42, 9.15], "O97": [0.87, 3.53, 7.8], "O99": [0.99, 5.39, 9.81], "O100": [1.66, 3.37, 2.28], "O101": [10.69, 5.9, 1.68], "O102": [3.75, 2.03, 6.25], "O103": [10.34, 10.55, 2.3], "O104": [-0.17, 11.08, 9.73], "O105": [10.13, 11.17, 4.87], "O107": [4.41, 2.33, 3.47], "Ti108": [5.48, 1.86, 1.99]}}]}